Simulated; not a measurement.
{"material": "P6/mmm LaCu₂(10-10) on Cmc2₁ MoP₂(111)", "family": "joints between two conductors", "design": {"substrate": "MoP2", "film": "LaCu2", "fit": 1}, "method": "One abrupt interface between two stoichiometric slabs in vacuum, at 0 K, with the film strained to the substrate. Indices are on the axes of each space group's standard setting. Each crystal was relaxed beforehand in r²SCAN+rVV10 in VASP. The learned potential PET-MAD ranked its faces and endings, and with D3 chose the arrangement, and but for magnetic metals and some other magnets set the film's thinning and inner displacements and each slab's far face, which DFT holds as they are. r²SCAN+rVV10 in our DFT code (PAW, 480 eV, dipole correction) relaxed up to 6 Å on each side of the interface, and the same atoms of each slab alone, for up to three pairs of endings. The values are those of the pair with the highest work of separation less the cost of its two cuts, which is the potential's less what the bare slabs gain in DFT.", "check_against_measurements": {"summary": "The works were compared with published values for 30 pairs. The 6 pairs of solid elements, whose values rest on estimated surface energies, were 0.27 J/m² off (root mean square), but the 24 of a metal on a carbide, nitride or boride, mostly measured as liquid drops and then raised by 28% (the median by which the solid metals' calculated surface energies exceed their liquids' measured surface tensions), were 1.3 J/m² too high on average, and their differences hardly beat predicting none (1.15 against 1.26 J/m²). The work functions of 41 faces, nearly all of elements, were 0.31 eV off, and 0.11 eV too low on average. Works between other compounds, and the distance, are unchecked. About a fifth of the library was added after this comparison: most of its magnets, ordered alloys and semimetals, every crystal of over 24 atoms, and those with Pr, Nd or a noble gas.", "properties": {"work of separation": {"bar": "missed, with an error in a change of 1.18 J/m², against a bar of 0.45 and 1.44 for predicting no change", "least_change_taken_as_resolved": "1.45 J/m²"}, "contact potential": {"bar": "missed, with an error in a change of 0.41 eV, against a bar of 0.30 and 0.82 for predicting no change", "least_change_taken_as_resolved": "0.45 eV"}}}, "warnings": ["Nothing tests how far the two crystals would react in time, or whether this interface could be grown. Other faces, endings or oxygen contents can give very different values."], "substrate": {"formula": "MoP2", "space_group": "Cmc2_1", "lattice_lengths_A": [3.156, 11.183, 4.99], "face": "(111)", "cells_in_the_ending": 1, "outer_planes_before_relaxing": "MoP₂, P at 0.5 Å, Mo at 1.0 Å, P at 1.4 Å", "on_the_relaxed_bare_face": "each element's outermost atom lies at a depth of 0.0 Å for P and 0.3 Å for Mo", "bare_work_function_eV": 4.86}, "film": {"formula": "LaCu2", "space_group": "P6/mmm", "lattice_lengths_A": [4.283, 4.283, 3.848], "face": "(10-10)", "cells_in_the_ending": 1, "outer_planes_before_relaxing": "Cu, La at 1.2 Å, Cu at 2.5 Å", "on_the_relaxed_bare_face": "each element's outermost atom lies at a depth of 0.0 Å for Cu and 1.2 Å for La", "note": "The lattice lengths are the unstrained crystal's, and the bare levels the strained film's.", "bare_work_function_eV": 4.0}, "fit": "2 cells of LaCu₂(10-10) on 1 of MoP₂(111), with [1-21-3] along [1-10], in 33.9 Å² and 54 atoms; the film is strained by +3.6% and −0.7% in the plane and −1.9% along its normal", "values": {"work_of_separation_J_per_m2": 2.92, "shortest_distance_across_A": 2.23, "contact_potential_eV": -0.86}, "standard_errors": {}, "definitions": {"work_of_separation_J_per_m2": "The energy to part the interface into two relaxed slabs, with the film still strained.", "shortest_distance_across_A": "The shortest distance between an atom of the substrate and one of the film.", "contact_potential_eV": "The film's work function less the substrate's, on the bare faces that join."}, "search": ["the learned potential PET-MAD, with D3's dispersion, relaxed 30 placings of 3 pairs of endings, and has a work of separation of 3.09 J/m² for this one", "MoP₂ ends, before relaxing and in one cell of its face, in MoP₂, P at 0.5 Å, Mo at 1.0 Å, P at 1.4 Å", "LaCu₂ ends, before relaxing and in one cell of its face, in Cu, La at 1.2 Å, Cu at 2.5 Å"], "other_endings": ["in the same DFT with LaCu₂ ending in Cu, Cu at 1.2 Å, La at 2.5 Å, which ranks 0.23 J/m² behind: contact potential −0.70 eV and work of separation 2.76 J/m², with a bare work function of 4.16 eV for LaCu₂ and Cu–P nearest across (its joined cell's furthest atom, of P, moved 0.66 Å; less sure, for a rearranged bare slab)", "in the same DFT with LaCu₂ ending in La, Cu at 1.2 Å, Cu at 2.5 Å, which ranks 0.49 J/m² behind: contact potential −2.05 eV and work of separation 2.51 J/m², with a bare work function of 2.81 eV for LaCu₂ and La–P nearest across (its joined cell's furthest atom, of La, moved 0.41 Å)"], "bonding": "shortest distance across 2.23 Å (Cu–P, the film's atom first); contacts within 1.17 times their covalent radii and 0.7 Å of both atoms' shortest: Cu–P 11.8 per nm² at 2.23–2.43 Å, Cu–Mo 2.9 per nm² at 2.84 Å, La–P 2.9 per nm² at 3.05 Å, La–Mo 5.9 per nm² at 3.13–3.75 Å", "structure": {"cell_A": [[5.81, 0.0, 0.0], [0.857, 5.842, 0.0], [0.0, 0.0, 40.32]], "symbols": "P Mo P P Mo P P Mo P P Mo P P Mo P P Mo P P Mo P P Mo P P Mo P P Mo P Cu La Cu Cu La Cu Cu La Cu Cu La Cu Cu La Cu Cu La Cu Cu La Cu Cu La Cu", "substrate_atoms": 30, "positions_from_the_learned_potential_A": [[3.01, 1.03, 7.13], [3.13, 3.26, 7.68], [5.23, 4.48, 7.96], [2.35, 5.56, 8.02], [5.1, 0.91, 8.37], [0.84, 2.86, 8.41], [3.75, 2.5, 9.75], [3.94, 4.96, 10.07], [5.27, 0.14, 10.6], [2.33, 1.33, 10.86], [5.95, 2.53, 10.88], [1.73, 4.42, 11.08], [4.64, 4.09, 12.28], [3.95, 0.7, 12.65], [0.32, 1.74, 13.21], [3.22, 2.95, 13.43], [1.01, 4.12, 13.46], [1.73, 0.19, 13.69], [5.51, 5.68, 14.87], [4.81, 2.29, 15.23], [1.18, 3.33, 15.81], [4.09, 4.53, 16.04], [1.88, 5.68, 16.04], [2.6, 1.76, 16.23], [5.54, 1.47, 17.48], [5.63, 3.89, 17.82], [1.99, 4.92, 18.49], [4.02, 0.3, 18.49], [1.93, 1.41, 18.45], [3.41, 3.33, 18.77], [5.43, 4.08, 33.19], [5.0, 1.16, 32.09], [2.1, 1.16, 30.84], [3.77, 2.63, 29.73], [4.2, 5.55, 28.48], [3.77, 2.63, 27.25], [5.43, 4.09, 26.07], [5.01, 1.14, 24.91], [2.09, 1.13, 23.62], [3.94, 2.41, 22.56], [3.91, 5.21, 21.18], [4.21, 1.91, 20.25], [2.1, 1.16, 33.19], [2.53, 4.08, 32.09], [5.44, 4.09, 30.84], [1.29, 5.55, 29.73], [0.87, 2.63, 28.48], [1.29, 5.55, 27.25], [2.1, 1.17, 26.07], [2.52, 4.09, 24.84], [5.45, 4.07, 23.63], [1.11, 5.73, 22.47], [1.16, 2.8, 21.21], [5.78, 0.05, 20.09]], "relaxed_positions_A": [[3.01, 1.03, 7.13], [3.13, 3.26, 7.68], [5.23, 4.48, 7.96], [2.35, 5.56, 8.02], [5.1, 0.91, 8.37], [0.84, 2.86, 8.41], [3.75, 2.5, 9.75], [3.94, 4.96, 10.07], [5.27, 0.14, 10.6], [2.33, 1.33, 10.86], [5.95, 2.53, 10.88], [1.73, 4.42, 11.08], [4.64, 4.09, 12.28], [3.95, 0.7, 12.65], [0.32, 1.74, 13.21], [3.22, 2.95, 13.43], [1.01, 4.12, 13.46], [1.73, 0.19, 13.69], [5.5, 5.67, 14.87], [4.82, 2.27, 15.23], [1.18, 3.33, 15.81], [4.09, 4.52, 16.03], [1.86, 5.67, 16.05], [2.59, 1.74, 16.24], [5.55, 1.48, 17.5], [5.65, 3.89, 17.83], [2.0, 4.92, 18.52], [4.03, 0.31, 18.51], [1.92, 1.42, 18.51], [3.45, 3.33, 18.77], [5.38, 4.06, 33.28], [4.95, 1.14, 32.18], [2.05, 1.14, 30.93], [3.72, 2.6, 29.81], [4.15, 5.52, 28.57], [3.72, 2.6, 27.34], [5.38, 4.06, 26.16], [4.94, 1.11, 24.99], [1.98, 1.11, 23.69], [3.8, 2.4, 22.66], [3.84, 5.17, 21.2], [4.01, 1.88, 20.37], [2.04, 1.14, 33.28], [2.47, 4.06, 32.18], [5.38, 4.06, 30.93], [1.24, 5.53, 29.81], [0.81, 2.6, 28.57], [1.24, 5.52, 27.34], [2.05, 1.14, 26.16], [2.48, 4.06, 24.94], [5.41, 3.98, 23.69], [1.07, 5.6, 22.53], [0.96, 2.7, 21.2], [5.71, -0.03, 20.15]], "largest_force_eV_per_A": 0.033}, "run_times": ["structure search with the learned potential PET-MAD and D3 (54 atoms): 107 s on 16 vCPUs (AMD EPYC).", "r²SCAN+rVV10 relaxation of a slab in our DFT code, 6 runs (24 to 54 atoms): 36 to 570 s each on 16 vCPUs (AMD EPYC, Intel Xeon).", "r²SCAN+rVV10 single point of a slab in our DFT code, 6 runs (24 to 54 atoms): 23 to 179 s each on 16 vCPUs (AMD EPYC, Intel Xeon).", "r²SCAN+rVV10 relaxation of a slab in our DFT code (24 atoms): 296 s on 16 vCPUs (Intel Xeon).", "r²SCAN+rVV10 single point of a slab in our DFT code (24 atoms): 101 s on 16 vCPUs (AMD EPYC)."]}